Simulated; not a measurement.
{"formula": "SnNb3S6", "space_group": "P6_322", "property": "plasma frequency and Fermi velocity", "method": {"name": "r²SCAN", "program": "The DFT code and BoltzTraP2 26.3.1", "known_error": "In our tests on 28 metals, its plasma frequencies missed the measured ones by 13% in the median and were mostly too high, most of all in the magnets Fe and FeSn, at 1.7 and 2.6 times the measured."}, "notes": ["BoltzTraP2 interpolated the bands from 120 irreducible k-points. The sums over the Fermi surface are at 300 K, without spin–orbit coupling. The plasma frequency is Drude's, unscreened. All electrons are taken to have one mean free path λ, which isn't calculated. Correlations that make electrons heavier are left out."], "values": {"plasma_frequency_eV": 2.25, "rms_fermi_velocity_1e5_m_per_s": 3.78, "resistivity_times_mean_free_path_1e-16_ohm_m2": 37.1, "lowest_plasma_frequency_eV": 0.7, "highest_plasma_frequency_eV": 2.72, "resistivity_times_mean_free_path_along_best_axis_1e-16_ohm_m2": 25.7, "resistivity_times_mean_free_path_along_worst_axis_1e-16_ohm_m2": 318}, "structure": {"cell": {"a": 5.827, "c": 14.481}, "sites": [["Sn", "2c", "1/3", "2/3", 0.25], ["Nb", "2a", 0, 0, 0], ["Nb", "4f", "1/3", "2/3", 0.5012], ["S", "12i", -0.0003, 0.3325, 0.6072]], "relaxed_in": "r²SCAN", "starting_structure": "a calculated one from the Materials Project"}, "ground_state": {"method": "r²SCAN", "program": "dft", "energy_above_hull_meV_per_atom": 0, "magnetic_order": "none"}, "notes_on_the_results": {"notes": ["The plasma frequency is 2.72 eV in the ab plane and 0.70 along c, with a root mean square of 2.25.", "The resistivity times λ is 25.7 × 10⁻¹⁶ Ω m² in the ab plane and 318 along c, with a harmonic mean of 37.1."]}, "run_times": {"this_property": ["r²SCAN single point with band energies, 5 runs (20 atoms, 147 k-points): from 13 s (bands at 30 k-points) to 63 s (bands at 320 k-points) on 16 vCPUs, summing to 3.1 min.", "BoltzTraP2, band interpolation and Boltzmann transport, 3 runs (20 atoms, 7 bands): from 2 s (48 irreducible k-points) to 3 s (30 irreducible k-points) on 4 vCPUs (AMD EPYC), summing to 7 s.", "Together these used 50 vCPU-minutes."]}}